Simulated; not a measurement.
{"formula": "Cu3NbTe3Se", "space_group": "R3m", "property": "surface energy and band edges", "of": {"face": "(1 1 -2 0)", "termination": "half a plane of Cu2Te2, with CuNbTeSe at 2.12 Å beneath it as cut"}, "method": {"name": "r²SCAN+rVV10 on a slab, with HSE06 for the band edges that are marked so", "program": "dft", "known_error": "In our tests on ten faces, ionisation energies were on average 0.4 eV off in HSE06 and 0.8 in r²SCAN, and up to 1.1 and 1.7 too low (MgO), and seven faces' affinities 0.3 and 0.4 eV off on average, and up to 0.9 and 1.2; the surface energy is untested."}, "notes": ["The cut leaves half of one plane on each side, and a face that ends in a whole plane can have very different values.", "The slab is bare and stoichiometric. A learned potential (PET-OMat) chose its cut and starting positions, from which r²SCAN+rVV10 relaxed it, with its middle held. A reconstruction may have been missed.", "The values leave out spin–orbit coupling.", "The remaining notes are on the crystal's structure and ground state.", "r²SCAN+rVV10 puts Cu's and Ag's filled d levels too high, so such a compound's gap is typically 0.6 to 1.1 eV too narrow, and can close."], "structure": {"cell": {"a": 8.211, "c": 10.215}, "sites": [["Cu", "9b", 0.1641, 0.8359, 0], ["Nb", "3a", 0, 0, 0.1675], ["Te", "9b", 0.1757, 0.8243, 0.2538], ["Se", "3a", 0, 0, 0.9278]], "relaxed_in": "r²SCAN+rVV10", "starting_structure": "a calculated one from the Open Quantum Materials Database", "slab": {"atoms": 40, "thickness_A": 20.5, "surface_cell": {"a": 5.84, "b": 8.3, "gamma": 89.2}}}, "values": {"surface_energy_J_per_m2": 0.7, "ionisation_energy_eV": 4.53, "electron_affinity_eV": 3.51, "ionisation_energy_hse06_eV": 4.77, "electron_affinity_hse06_eV": 3.3, "gap_at_face_eV": 1.02, "tensile_surface_stress_averaged_over_directions_N_per_m": 0.1, "outer_atoms_move_out_from_slab_middle_A": {"Cu": -0.3, "Te": 0.03}}, "ground_state": {"method": "r²SCAN+rVV10", "program": "dft", "energy_above_hull_meV_per_atom": 2, "magnetic_order": "none"}, "notes_on_the_results": {"notes": ["The cut breaks 4.1 Cu–Se (2.45 Å) and 4.1 Cu–Te (2.60 Å) bonds per nm², besides 4.1 Cu–Nb (2.89 Å) contacts, for the two new faces together."]}, "run_times": {"this_property": ["The learned potential PET-OMat, first guess at the structure, which DFT may not use (8 atoms): 10 s on 4 vCPUs (AMD EPYC).", "The learned potential PET-OMat, screening and relaxations of candidate slabs, 3 runs (at most 128 atoms): from 44 s (1 face) to 4.8 min (12 faces) on 16 vCPUs (AMD EPYC), summing to 6.8 min.", "r²SCAN+rVV10 single point, 15 runs: from 14 s (48 atoms, 4 k-points, cell with vacuum) to 3.4 min (32 atoms, 100 k-points, cell with vacuum) on 16 vCPUs, summing to 16 min.", "r²SCAN+rVV10 single point, 6 runs: from 18 s (8 atoms, 72 k-points) to 46 s (24 atoms, 9 k-points, cell with vacuum) on 4 vCPUs (Intel Xeon), summing to 3.1 min.", "r²SCAN+rVV10 relaxation in a fixed cell, 7 runs (cell with vacuum): from 22 s (24 atoms, 4 k-points, 5 steps) to 2.5 min (64 atoms, 4 k-points, 6 steps) on 16 vCPUs (Intel Xeon), summing to 6.8 min.", "r²SCAN+rVV10 single point with band energies, 3 runs (cell with vacuum): from 57 s (40 atoms, 12 k-points, bands at 29 k-points) to 6.1 min (64 atoms, 16 k-points, bands at 16 k-points) on 16 vCPUs, summing to 8.3 min.", "r²SCAN+rVV10 single point with band energies, 2 runs (8 atoms, bands at 1 k-point): 10 s (32 k-points) and 16 s (108 k-points) on 4 vCPUs (Intel Xeon).", "HSE06 single point with band energies (8 atoms, 108 k-points, bands at 3 k-points): 56 s on 16 vCPUs (AMD EPYC).", "HSE06 single point, 3 runs (cell with vacuum): from 2.1 min (24 atoms, 9 k-points) to 3.5 min (48 atoms, 4 k-points) on 16 vCPUs (Intel Xeon), summing to 8.1 min.", "Together these used 13 vCPU-hours.", "These runs were for 4 cuts of its faces together."]}}